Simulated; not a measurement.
{"formula": "Y3Mg3Ag2Zn", "space_group": "P-62m", "property": "Bader charges", "method": {"name": "r²SCAN, with Bader's analysis of the density", "program": "our DFT code", "known_error": "In our tests on over 100 crystals, our DFT code's and VASP's mean charges of an element differed by 0.01 e in the median, and by about 0.3 e at most, in perchlorates, where our DFT code's match a calculation with all the electrons."}, "notes": ["A Bader charge is not an oxidation state: in a salt it's usually smaller, and in an alloy it also counts how the atoms share the space.", "Our own script averages the atoms' charges, and gives any maximum of the density on a bond between two like atoms of a non-metal or metalloid to those atoms.", "Electrons between the atoms, as in an electride, count as an atom's unless the density has a maximum there."], "values": {"mean_charges_e": {"Y": 1.54, "Mg": 1.2, "Ag": -2.62, "Zn": -2.98}, "mean_basin_volumes_Å3": {"Y": 18.6, "Mg": 9.8, "Ag": 40.5, "Zn": 42.5}}, "structure": {"cell": {"a": 7.683, "c": 4.086}, "sites": [["Y", "3f", 0.4103, 0, 0], ["Mg", "3g", 0.757, 0, 0.5], ["Ag", "2d", "1/3", "2/3", 0.5], ["Zn", "1a", 0, 0, 0]], "relaxed_in": "r²SCAN", "starting_structure": "a calculated one from the Open Quantum Materials Database"}, "ground_state": {"method": "r²SCAN", "program": "our DFT code", "energy_above_hull_meV_per_atom": 7, "magnetic_order": "none"}, "run_times": {"this_property": ["Our DFT code, r²SCAN single point with Bader charges (9 atoms, 588 k-points): 28 s on 4 vCPUs (AMD EPYC)."]}}